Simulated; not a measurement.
{"formula": "NbRu2Ir", "space_group": "P4/mmm", "property": "surface energy and work function", "of": {"face": "(1 1 1)", "termination": "NbRu2Ir, with NbRu2Ir at 2.24 Å beneath it as cut"}, "method": {"name": "r²SCAN on a slab", "program": "dft", "known_error": "In our r²SCAN tests, work functions were 0.2 eV too low on average and up to 0.7 (37 faces of 16 crystals), and five elements' mean surface energies within 21% of measurement; compounds' are untested."}, "notes": ["The surface stress is rough: in our test on one face of a metal, it went from 0.8 to 1.9 N/m with the mesh and the thickness.", "The cut breaks 15.3 Nb–Ru (2.74 Å), 15.3 Ru–Ir (2.74 Å), 7.7 Nb–Ir (2.74 Å) and 7.7 Ru–Ru (2.74 Å) bonds per nm², for the two new faces together.", "The slab is bare and stoichiometric. A learned potential (PET-OMat) chose its cut and starting positions, from which r²SCAN relaxed it. A reconstruction may have been missed, and no other thickness was tried.", "The values leave out spin–orbit coupling."], "structure": {"cell": {"a": 3.881, "c": 3.878}, "sites": [["Nb", "1a", 0, 0, 0], ["Ru", "2e", 0, 0.5, 0.5], ["Ir", "1c", 0.5, 0.5, 0]], "relaxed_in": "r²SCAN", "starting_structure": "a calculated one from the Open Quantum Materials Database", "slab": {"atoms": 28, "thickness_A": 15.7, "surface_cell": {"a": 5.49, "b": 5.49, "gamma": 60.0}}}, "values": {"surface_energy_J_per_m2": 2.58, "work_function_eV": 4.72, "tensile_surface_stress_averaged_over_directions_N_per_m": 2.1, "outer_atoms_move_out_from_slab_middle_A": {"Nb": -0.12, "Ru": -0.07, "Ir": -0.07}}, "ground_state": {"method": "r²SCAN", "program": "dft", "energy_above_hull_meV_per_atom": 7, "magnetic_order": "none"}, "run_times": {"this_property": ["The learned potential PET-OMat, first guess at the structure, which DFT may not use (4 atoms): 21 s on 4 vCPUs (Intel Xeon).", "The learned potential PET-OMat, screening and relaxations of candidate slabs, 3 runs (at most 112 atoms): from 22 s (1 face) to 83 s (13 faces) on 16 vCPUs, summing to 2.1 min.", "r²SCAN relaxation in a fixed cell, 3 runs (cell with vacuum): from 8 s (16 atoms, 100 k-points, 4 steps) to 39 s (28 atoms, 49 k-points, 5 steps) on 16 vCPUs, summing to 63 s.", "r²SCAN single point, 2 runs (cell with vacuum): 21 s (28 atoms, 100 k-points) and 53 s (16 atoms, 196 k-points) on 16 vCPUs.", "r²SCAN single point, 4 runs: from 29 s (4 atoms, 3,332 k-points) to 2.1 min (16 atoms, 196 k-points, cell with vacuum) on 4 vCPUs (Intel Xeon), summing to 5.0 min.", "Together these used 92 vCPU-minutes.", "These runs were for 3 cuts of its faces together."]}}